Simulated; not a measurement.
{"formula": "Mg2ZnF6", "space_group": "P-3m1", "property": "lattice thermal conductivity", "of": {"temperature_K": 300}, "method": {"name": "the phonons' Boltzmann equation with three-phonon, four-phonon and isotope scattering, and wave-like tunnelling between branches, on forces from r²SCAN", "program": "The DFT code, phono3py 4.13 and FourPhonon 1.3, with our own scripts for the force constants", "known_error": "In our test of r²SCAN near 300 K on 44 crystals that are bonded in three dimensions, it lay typically 13% above single crystals' measured values and 50% above polycrystals', and one in ten was off by a factor of 2."}, "notes": ["The crystal is taken as perfectly ordered, and any mixing of its elements on one kind of site, as in a solid solution, would usually lower the conductivity, and greatly if their masses differ widely.", "The conductivity is a mean over directions, for the perfect lattice as it is at 0 K, whether or not that survives to this temperature.", "The force constants were fitted to the forces in 52 randomly displaced supercells, with Born charges found by perturbation theory with r²SCAN.", "The strongest bonds set the cubic forces' share, which says little of a loosely held atom.", "The carriers' medians are weighted by the heat that each mode carries, and that of the free path needn't be the product of the other two. These medians follow whichever modes still carry the heat, so more scattering can raise them.", "Branches are counted from the lowest at each wavevector.", "The phonons' mesh has 225 wavevectors, and a listed mode's share of the heat is that of all its equivalent wavevectors together. The modes nearest Γ also stand for the longer waves that the mesh misses, so their shares, and those of the lowest frequencies, depend on the mesh.", "Tunnelling between branches is in the conductivity, and is left out of the shares of the heat and of the medians.", "An element's sites are numbered in the order in which the structure lists them.", "Wavevectors q are in the reciprocal axes of the conventional cell.", "The remaining notes are on the crystal's structure and ground state.", "The gap of a halide in r²SCAN is typically 25 to 35% too narrow, by our tests."], "values": {"conductivity_W_per_m_K": 4.1, "conductivity_by_axis_W_per_m_K": {"a": 4.3, "b": 4.3, "c": 3.5}, "isotopically_pure_conductivity_W_per_m_K": 4.1, "conductivity_in_100_nm_grains_W_per_m_K": 3.2, "conductivity_by_axis_within_one_100_nm_grain_W_per_m_K": {"a": 3.5, "b": 3.5, "c": 2.7}, "frequency_below_which_heat_is_carried_in_100_nm_grains_cm-1": {"50%": 84, "90%": 239}, "percent_of_heat_by_the_lowest_three_branches_in_100_nm_grains": 49, "lattice_thermal_diffusivity_mm2_per_s": 1.3, "isochoric_heat_capacity_MJ_per_m3_K": 3.04, "heat_carriers": {"median_free_path_nm": 21, "median_speed_km_per_s": 2.8, "median_lifetime_ps": 6.1, "percent_of_heat_capacity_that_carries_half_the_heat": 0.71}, "frequency_below_which_heat_is_carried_cm-1": {"50%": 66, "90%": 207}, "percent_of_heat_by_frequency_cm-1": {"0 to 50": 34, "50 to 100": 37, "100 to 150": 14, "150 to 200": 6, "200 to 250": 4, "250 to 300": 2, "300 to 350": 2, "over 350": 3}, "percent_of_heat_by_branch": {"1": 18, "2": 24, "3": 17, "4": 11, "5": 2, "6": 6, "7 to 81": 21}, "modes_that_carry_the_most_heat": [{"branch": 2, "at": "q = (1/5, 0, 0)", "equivalent_wavevectors": 6, "frequency_cm-1": 32, "speed_km_per_s": 3.7, "lifetime_ps": 28, "percent_of_heat": 7.6}, {"branch": 3, "at": "q = (1/5, 0, 0)", "equivalent_wavevectors": 6, "frequency_cm-1": 57, "speed_km_per_s": 5.6, "lifetime_ps": 10, "percent_of_heat": 6.3}, {"branch": 1, "at": "q = (0, 1/5, 1/9)", "equivalent_wavevectors": 6, "frequency_cm-1": 36, "speed_km_per_s": 2.7, "lifetime_ps": 35, "percent_of_heat": 4.5}, {"branch": 1, "at": "q = (1/5, 0, 0)", "equivalent_wavevectors": 6, "frequency_cm-1": 26, "speed_km_per_s": 2.9, "lifetime_ps": 26, "percent_of_heat": 4.3}, {"branch": 3, "at": "q = (0, 0, 1/9)", "equivalent_wavevectors": 2, "frequency_cm-1": 39, "speed_km_per_s": 4.1, "lifetime_ps": 29, "percent_of_heat": 3.5}, {"branch": 1, "at": "q = (1/5, 0, 1/9)", "equivalent_wavevectors": 6, "frequency_cm-1": 35, "speed_km_per_s": 2.7, "lifetime_ps": 26, "percent_of_heat": 3.2}, {"branch": 2, "at": "q = (0, 1/5, 1/9)", "equivalent_wavevectors": 6, "frequency_cm-1": 42, "speed_km_per_s": 3.4, "lifetime_ps": 16, "percent_of_heat": 3.2}, {"branch": 2, "at": "q = (1/5, 0, 1/9)", "equivalent_wavevectors": 6, "frequency_cm-1": 40, "speed_km_per_s": 3.3, "lifetime_ps": 12, "percent_of_heat": 2.3}], "heat_capacity_weighted_anharmonic_linewidth_percent_of_frequency": 2.2, "cubic_forces_at_classical_thermal_displacements_percent_of_harmonic": 20, "four_phonon_percent_of_heat_carrying_phonons_scattering": 7, "tunnelling_percent_of_conductivity": 18}, "structure": {"cell": {"a": 8.958, "c": 4.358}, "sites": [["Mg", "6g", 0.3389, 0, 0], ["Zn", "1a", 0, 0, 0], ["Zn", "2d", "1/3", "2/3", 0.4975], ["F", "6i", 0.1155, 0.8845, 0.7831], ["F", "6i", 0.2225, 0.7775, 0.2415], ["F", "6i", 0.4454, 0.5546, 0.7607]], "relaxed_in": "r²SCAN", "starting_structure": "a calculated one from the Alexandria database"}, "ground_state": {"method": "r²SCAN", "program": "dft", "energy_above_hull_meV_per_atom": 72, "magnetic_order": "none"}, "notes_on_the_results": {"notes": ["The conductivity would be 7% higher without four-phonon scattering, and unchanged in the relaxation-time approximation.", "Our own correction for the longest sound waves, which phono3py's mesh samples poorly, gives 14% of the conductivity.", "The grains' walls are taken to scatter every phonon. The conductivity in grains includes 0.75 W/(m K) of tunnelling, which was calculated again with the walls' scattering added to the modes' widths. The values by axis within one grain include tunnelling.", "Tunnelling isn't calculated again for the mean values without four-phonon scattering and with one isotope of each element, but is held at 0.75 W/(m K).", "By the fitted force constants, the lowest optical mode at Γ is 59 cm⁻¹, moving the atoms mostly along c, with 79% of its kinetic energy on Zn (73% on Zn1) and 16% on F (11% on F1); and the lowest mode of the waves that double the cell, at M, is 48 cm⁻¹, moving the atoms mostly along c, with 75% of its kinetic energy on Zn (74% on Zn1) and 24% on F (21% on F1). A mode can be low because its atoms are heavy, so these shares needn't show which atom is held most loosely.", "A separate calculation of its harmonic spectrum, by frozen waves, found no imaginary mode at its own wavevectors."]}, "run_times": {"this_property": ["Drawing of randomly displaced supercells: 2 s on 4 vCPUs (AMD EPYC).", "r²SCAN single point, 56 runs: from 4 s (81 atoms, 4 k-points) to 32 s (135 atoms, 4 k-points) on 16 vCPUs, summing to 13 min.", "r²SCAN DFPT permittivity and Born charges with their ground state (27 atoms, 36 k-points, further k-points of its own for the field's response): 21 s on 16 vCPUs (Intel Xeon).", "phono3py and FourPhonon, phonon Boltzmann transport with three-phonon scattering and randomly sampled four-phonon processes, after a fit of force constants to given forces (27 atoms, 225 three-phonon q-points): 3.9 min on 16 vCPUs (AMD EPYC).", "Together these used 4.6 vCPU-hours."]}}